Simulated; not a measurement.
{"formula": "Nb2SiS10", "space_group": "P2_12_12", "property": "one free layer's structure and bands, and the energy to peel it off the crystal", "method": {"name": "r²SCAN+rVV10, with HSE06 for the gap that is marked so", "program": "dft", "known_error": "Layers with moments or a Hubbard U are all but untested against measurement, and in our tests of r²SCAN+rVV10 on others its exfoliation energies lay within the wide scatter of measurements for three crystals and 35% under the one measurement for a fourth, the gaps of 11 monolayers were on average a fifth narrower than tunnelling spectra give on a substrate (which itself narrows them), and the ionisation energies of three dichalcogenides were within 0.15 eV of the usual values on a substrate, so that with the narrow gaps their affinities came out 0.4 to 0.6 eV too large, while wide-gap BN's ionisation energy was 1.5 eV too small. Those tests were all without HSE06."}, "notes": ["Energies are for each Å² that the layer has in the crystal.", "Here k is in the reciprocal vectors of the layer's cell.", "The layer's values leave out spin–orbit coupling.", "The free layer keeps the order of spins that it has within the crystal, and no other was tried.", "The shortest contact between the crystal's layers is S–S.", "The layer was relaxed with about 14 Å of vacuum between its images, keeping its symmetry, and wasn't tested for distortions or unstable vibrations. Its cell is converged to about 0.3% by its stress, with any steps made between relaxations in fixed cells.", "The space group and the ground state are the bulk crystal's, as are the sizes of the errors in the later notes, though their warnings about the method hold for the layer too.", "The remaining notes are on the crystal's structure and ground state.", "r²SCAN+rVV10 can choose the wrong magnetic order, or give one to a crystal that really has none."], "caution": "Some of these results are doubtful; see the notes after them.", "values": {"exfoliation_energy_meV_per_Å2": 15.1, "exfoliation_energy_meV_per_atom": 53, "layer_band_gap_eV": 0.57, "layer_gap_is_direct": null, "layer_least_direct_gap_eV": 0.6, "layer_least_direct_gap_at": "a point near k = (0.44, 0.28)", "layer_band_gap_hse06_eV": 1.14, "layer_ionisation_energy_eV": 6.14, "layer_electron_affinity_eV": 5.57, "layer_magnetic_order": "antiferromagnetic", "layer_thickness_between_outermost_nuclei_Å": 8.35, "layer_strain_when_freed_percent": {"least": -2.4, "greatest": -1.4}, "layer_spacing_in_the_crystal_Å": 7.05, "shortest_contact_between_layers_Å": 3.21}, "structure": {"free_layer": {"layer_group_in_its_standard_setting": "p2_12_12", "cell": {"a": 12.963, "b": 13.465, "gamma": 90.0}, "columns": ["element", "x", "y", "height_Å", "moment_within_its_sphere_μB"], "atoms": [["Nb", 0.2899, 0.7482, -0.602, -0.26], ["Nb", 0.7101, 0.2518, -0.602, -0.26], ["Nb", 0.4303, 0.2557, -0.535, 0.25], ["Nb", 0.5697, 0.7443, -0.535, 0.25], ["Nb", 0.0697, 0.7557, 0.535, -0.25], ["Nb", 0.9303, 0.2443, 0.535, -0.25], ["Nb", 0.2101, 0.2482, 0.602, 0.26], ["Nb", 0.7899, 0.7518, 0.602, 0.26], ["Si", 0.4348, 0.8468, -2.894, 0.0], ["Si", 0.5652, 0.1532, -2.894, 0.0], ["Si", 0.0652, 0.3468, 2.894, 0.0], ["Si", 0.9348, 0.6532, 2.894, 0.0], ["S", 0.4245, 0.973, -4.176, 0.0], ["S", 0.5755, 0.027, -4.176, 0.0], ["S", 0.2969, 0.7674, -3.111, 0.0], ["S", 0.7031, 0.2326, -3.111, 0.0], ["S", 0.43, 0.2369, -3.042, 0.0], ["S", 0.57, 0.7631, -3.042, 0.0], ["S", 0.137, 0.6433, -1.304, 0.0], ["S", 0.863, 0.3567, -1.304, 0.0], ["S", 0.2789, 0.3626, -1.2, 0.0], ["S", 0.7211, 0.6374, -1.2, 0.0], ["S", 0.073, 0.179, -1.003, 0.0], ["S", 0.927, 0.8209, -1.003, 0.0], ["S", 0.4284, 0.6141, -0.854, 0.0], ["S", 0.5716, 0.3859, -0.854, 0.0], ["S", 0.4323, 0.881, -0.779, 0.0], ["S", 0.5677, 0.119, -0.779, 0.0], ["S", 0.1648, 0.8911, -0.668, 0.0], ["S", 0.8352, 0.1089, -0.668, 0.0], ["S", 0.3072, 0.1126, -0.559, 0.0], ["S", 0.6928, 0.8874, -0.559, 0.0], ["S", 0.1928, 0.6126, 0.559, 0.0], ["S", 0.8072, 0.3874, 0.559, 0.0], ["S", 0.3352, 0.3911, 0.668, 0.0], ["S", 0.6648, 0.6089, 0.668, 0.0], ["S", 0.0677, 0.381, 0.779, 0.0], ["S", 0.9323, 0.619, 0.779, 0.0], ["S", 0.0716, 0.1141, 0.854, 0.0], ["S", 0.9284, 0.8859, 0.854, 0.0], ["S", 0.427, 0.679, 1.003, 0.0], ["S", 0.573, 0.321, 1.003, 0.0], ["S", 0.2211, 0.8626, 1.2, 0.0], ["S", 0.7789, 0.1374, 1.2, 0.0], ["S", 0.363, 0.1433, 1.304, 0.0], ["S", 0.637, 0.8567, 1.304, 0.0], ["S", 0.07, 0.7369, 3.042, 0.0], ["S", 0.93, 0.2631, 3.042, 0.0], ["S", 0.2031, 0.2674, 3.111, 0.0], ["S", 0.7969, 0.7326, 3.111, 0.0], ["S", 0.0755, 0.473, 4.176, 0.0], ["S", 0.9245, 0.527, 4.176, 0.0]], "relaxed_in": "r²SCAN+rVV10"}, "bulk_crystal": {"cell": {"a": 13.152, "b": 13.803, "c": 7.051}, "sites": [["Nb", "4c", 0.0779, 0.2424, 0.4249], ["Nb", "4c", 0.2016, 0.7488, 0.4278], ["Si", "4c", 0.0587, 0.6539, 0.1054], ["S", "4c", 0.0581, 0.6211, 0.4027], ["S", "4c", 0.0628, 0.818, 0.65], ["S", "4c", 0.066, 0.8805, 0.3854], ["S", "4c", 0.0726, 0.5304, 0.9256], ["S", "4c", 0.071, 0.2618, 0.0671], ["S", "4c", 0.1507, 0.3513, 0.6747], ["S", "4c", 0.1728, 0.1106, 0.5929], ["S", "4c", 0.194, 0.7308, 0.0685], ["S", "4c", 0.2018, 0.3803, 0.4057], ["S", "4c", 0.2255, 0.1368, 0.3234]], "relaxed_in": "r²SCAN+rVV10", "starting_structure": "a guess, made by putting other elements into another crystal's structure, and relaxing or resizing it with learned potentials"}}, "ground_state": {"method": "r²SCAN+rVV10", "program": "dft", "energy_above_hull_meV_per_atom": 27, "magnetic_order": "antiferromagnetic"}, "notes_on_the_results": {"notes": ["The layer's gap comes out indirect, with its valence top at S and its conduction bottom at a point near k = (0.28, −0.06), but by under 0.1 eV, too little for the method to settle.", "In HSE06, by the DFT code, at the same positions and without spin–orbit coupling, the layer's gap is 1.14 eV. The crystal's gap in HSE06 is 1.14 eV.", "The remaining notes are on the crystal's structure and ground state.", "Where a spin is spread over several atoms, as here, the gap in r²SCAN+rVV10 was typically about half of HSE06's in our tests."]}, "run_times": {"this_property": ["r²SCAN+rVV10 single point, 12 runs (52 atoms, spin-polarised): from 62 s (9 k-points, cell with vacuum) to 2.3 min (54 k-points) on 16 vCPUs (AMD EPYC), summing to 18 min.", "r²SCAN+rVV10 relaxation in a fixed cell, 7 runs (52 atoms, 9 k-points, spin-polarised, cell with vacuum): from 80 s (4 steps) to 2.5 min (8 steps) on 16 vCPUs (AMD EPYC), summing to 12 min.", "r²SCAN+rVV10 single point with band energies, 3 runs (52 atoms, 9 k-points, spin-polarised, cell with vacuum): from 2.7 min (bands at 15 k-points) to 7.2 min (bands at 65 k-points) on 16 vCPUs (AMD EPYC), summing to 15 min.", "HSE06 single point with band energies, 2 runs (52 atoms, spin-polarised): 3.8 min (2 k-points, bands at 2 k-points, cell with vacuum) and 6.8 min (4 k-points, bands at 4 k-points) on 32 vCPUs (AMD EPYC).", "Together these used 18 vCPU-hours."]}}